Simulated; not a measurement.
{"formula": "TiSn7O16", "space_group": "Immm", "property": "barrier to an ion's migration", "of": {"ion": "O", "charge": -2, "mechanism": "vacancy", "path": "the easiest that leads in all three directions"}, "method": {"name": "r²SCAN in a supercell, on paths from nudged elastic bands in the learned potential PET-MAD", "program": "The DFT code, with UPET 0.3.1 and ASE 3.30 for the paths", "known_error": "For doubly charged ions in crystals without moments we have compared only four barriers with measurements, which plain r²SCAN missed by 0.1 to 0.3 eV, three of them too low."}, "notes": ["The barrier is the least energy, above the lowest form of one isolated vacancy, at which the hops that were found join into one network in three directions. The energy to make the vacancy, its binding to other defects, and zero-point motion are left out.", "The supercell has 96 atoms and repeats every 9.5 Å, with the crystal's lattice held. The vacancy is made by removing O²⁻, against a uniform background charge, so no polaron goes with it.", "An element's sites are numbered in the order in which the structure lists them.", "Fixed settings of the search for hops, unless a run says otherwise: BFGS relaxes the defect's forms to 0.015 eV/Å or for 150 steps, whichever comes first. A band starts with 5 to 9 images between its ends, and has springs of 1 eV/Å² and the improved tangent. FIRE moves it to 0.3 eV/Å or for 25 steps, and then, with its top image climbing and looser limits for the others, to 0.04 eV/Å or for 80 steps. A band that passes a resting place is split there. A top image that hasn't settled is then moved on its own, by BFGS. A hop is given up if its ends relax to other places, if over 0.12 eV/Å is left on its top image, or if an atom jumps over 2.2 Å between images. In a larger cell BFGS relaxes each form and saddle to 0.01 eV/Å or for 110 steps, with a saddle kept from moving along its band. Any band still running 120 minutes into the search is stopped, and so is any relaxation at 180 minutes.", "Fixed settings of DFT's correction of a hop: it takes up to 10 quasi-Newton steps, which start from the potential's force constants and move no atom over 0.2 Å. They end once the next is predicted to change the energy by under 0.02 eV, or 0.06 after the last that is allowed, and that change is added. A saddle whose first forces reach 0.15 eV/Å (rms) is also tested by a step off it, if any step is left.", "The values leave out spin–orbit coupling.", "The remaining notes are on the crystal's structure and ground state.", "The gap in r²SCAN is typically 20 to 30% too narrow, by our tests."], "caution": "Some of these results are doubtful; see the notes after them.", "values": {"barrier_in_all_three_directions_eV": 1.74, "hops_calculated_in_DFT": [{"between": "O3 and O1", "length_Å": 2.81, "saddle_above_the_lowest_form_eV": 1.28}, {"between": "O1 and O4", "length_Å": 2.93, "saddle_above_the_lowest_form_eV": 1.39}, {"between": "O3 and O5", "length_Å": 2.96, "saddle_above_the_lowest_form_eV": 1.52}, {"between": "O3 and O5", "length_Å": 2.93, "saddle_above_the_lowest_form_eV": 1.74}, {"between": "O4 and O5", "length_Å": 2.89, "saddle_above_the_lowest_form_eV": 1.81}, {"between": "O4 and O5", "length_Å": 2.89, "saddle_above_the_lowest_form_eV": 1.81}], "energy_above_the_lowest_form_eV": {"O3": 0.0, "O1": 0.0, "O4": 0.39, "O2": 0.47}, "neighbours_of_the_moving_ion": {"at_the_limiting_saddle": "2 Sn at 1.96 to 2.26 Å and 1 Ti at 2.67 Å", "nearest_other_atom_there": "O at 2.57 Å", "nearest_Sn_there_had_they_not_moved": "1.82 to 2.45 Å", "nearest_Sn_when_it_is_on_its_lattice_site": "3 at 2.06 Å"}, "by_the_learned_potential_alone": {"barrier_in_all_three_directions_without_size_correction_eV": 1.78, "energies_along_the_limiting_hop_without_size_correction_eV": [0.0, 0.47, 1.21, 1.64, 1.78, 0.95, 0.46], "limiting_hop_bows_by_Å": 0.3}}, "structure": {"cell": {"a": 6.7, "b": 6.708, "c": 12.692}, "sites": [["Ti", "2a", 0, 0, 0], ["Sn", "2c", 0.5, 0.5, 0], ["Sn", "4i", 0, 0, 0.2474], ["Sn", "4j", 0.5, 0, 0.1236], ["Sn", "4j", 0.5, 0, 0.3757], ["O", "4e", 0.2988, 0, 0], ["O", "4f", 0.1955, 0.5, 0], ["O", "8l", 0, 0.1904, 0.1189], ["O", "8l", 0, 0.1944, 0.374], ["O", "8m", 0.3058, 0, 0.2499]], "relaxed_in": "r²SCAN", "starting_structure": "an ordered model of a disordered alloy, made by putting other elements into a structure from the Materials Project or the Crystallography Open Database and relaxing it with the learned potential PET-OMat"}, "ground_state": {"method": "r²SCAN", "program": "dft", "energy_above_hull_meV_per_atom": 15, "magnetic_order": "none"}, "notes_on_the_results": {"notes": ["The potential's own values and the neighbours at the saddle come from structures that the learned potential PET-MAD relaxed and DFT didn't. The potential was trained on r²SCAN, and has no notion of charge.", "As the potential relaxes it in this supercell, without DFT, the vacancy is lowest at O3. It is 0.05 eV higher at O1, 0.31 eV higher at O4, 0.40 eV higher at O2 and 0.45 eV higher at O5.", "For the lowest vacancy, the limiting saddle, the other forms and the other saddles, DFT's energy is that of a structure which the potential relaxed and DFT didn't, since DFT's forces on it were already small.", "The barrier isn't corrected for the strain between the defect and its periodic copies, which is often worth 0.1 eV. The potential's correction, from a cell of 288 atoms (13.4 Å), wasn't applied, since its energies, on structures that it relaxed and DFT didn't, shift there against each other by up to 0.17 eV, which for an anion's vacancy may come from a change of its charge in the potential, and not from strain. By a sum over point charges, the charge's interaction with its copies makes the barrier too high by about 0.4 eV divided by the static permittivity, which wasn't calculated.", "On the potential's vacancy and saddle, r²SCAN found forces of 0.06 eV/Å (rms), so small that the energy to be gained by relaxing was only estimated.", "The easiest path, which crosses the crystal along a, takes 1.28 eV, by a calculation that rests partly on structures which only the potential relaxed.", "In the supercell the potential has 1.44 eV for the saddle that limits its own easiest path, and on the same structures, with no atom moved, a second potential, PET-OMat, has 1.25 eV.", "The search follows a limited number of forms and hops, and can miss a lower path. Of 31 candidate hops, 15 were followed to a saddle."]}, "run_times": {"this_property": ["The learned potential PET-MAD, relaxations and nudged elastic bands for a vacancy's hops (95 atoms, at least 15 paths, minima and saddles relaxed again with 287 atoms): 28 min on 16 vCPUs (AMD EPYC).", "The learned potential PET-MAD, finite-difference Hessian to precondition DFT's steps, 10 runs (95 atoms): 70 s to 2.1 min each on 4 vCPUs (AMD EPYC), summing to 16 min.", "r²SCAN single point, 10 runs (95 atoms, 1 k-point, charged cell): 24 to 34 s each on 4 vCPUs (AMD EPYC), summing to 4.6 min.", "Together these used 9.0 vCPU-hours."]}}